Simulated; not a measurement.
{"formula": "WMn4Al", "space_group": "F-43m", "property": "magnetic moments under pressure", "method": {"name": "r²SCAN, from cells of slightly less and more volume with the shape and atoms relaxed, at 0 K", "program": "dft", "known_error": "In our tests of r²SCAN on three strongly magnetic metals, the net moment's fall with pressure was within 12% of the measured one in two of them, but three times too small in YFe₂, and in 29 crystals whose d ln m/d ln V was 1 or more, another meta-GGA found no magnetic order in half, and typically differed by a factor of two in the rest."}, "notes": ["r²SCAN can give V, Cr or Mn moments that are too large, or that the real metal lacks, and may then make it far too soft. In one test, on ten metals in which a third or more of the atoms were of those elements and had at least 1 μB, three bulk moduli were 24 to 43% below the measured ones, and the rest within 18%.", "The values leave out spin–orbit coupling.", "The remaining notes are on the crystal's structure and ground state.", "r²SCAN can give a metal moments that are too large, or that the real one lacks, and can choose the wrong order."], "caution": "The crystal's structure or ground state is in some doubt; see the notes after the results.", "values": {"log_moment_slope_with_log_volume": 2.65, "hydrostatic_bulk_modulus_GPa": 163}, "structure": {"cell": {"a": 6.723}, "sites": [["W", "4a", 0, 0, 0], ["Mn", "16e", 0.6243, 0.6243, 0.6243], ["Al", "4c", 0.25, 0.25, 0.25]], "relaxed_in": "r²SCAN", "starting_structure": "a calculated one from the Alexandria database"}, "ground_state": {"method": "r²SCAN", "program": "dft", "energy_above_hull_meV_per_atom": 183, "magnetic_order": "antiferromagnetic"}, "notes_on_the_results": {"notes": ["With 2% less and more volume (steps of 0.02 in ln V), and the shape and atoms relaxed, in the same magnetic order, the pressure changes by +3.49 and −3.01 GPa, which is a bulk modulus of 163 GPa.", "The integral of the spin density's size, which is 1.49 μB per atom, changes by −5.14% when squeezed and by +5.47% when stretched, so d ln m/d ln V is 2.65.", "The remaining notes are on the crystal's structure and ground state.", "In its magnetic order, a distortion strains the crystal by up to 0.9% and shifts atoms by up to 0.03 Å, which is averaged out in the structure that is given."]}, "run_times": {"this_property": ["r²SCAN relaxation in a fixed cell, 5 runs (12 atoms, 576 k-points, spin-polarised): from 11 s (1 step) to 53 s (3 steps) on 16 vCPUs, summing to 3.3 min."]}}